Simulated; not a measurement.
{"formula": "Li4CrAsO6", "space_group": "C2", "property": "effective masses", "method": {"name": "r²SCAN+U without spin–orbit coupling or phonons, as the bare bands' conductivity masses, averaged over each edge's carriers at 300 K", "program": "The DFT code and BoltzTraP2 26.3.1"}, "notes": ["A carrier's mass is the harmonic mean over directions.", "The distance to the next band is the least at one k-point, among the states within 0.1 eV of the edge.", "The moments are held in their order, which a real crystal may have lost at 300 K. Another order, even of nearly the same energy, can halve or double a heavy mass.", "These masses can depend strongly on the U, and with the same U two codes differed by a quarter in one of our tests. Real carriers in such a crystal may hop as small polarons, which are left out.", "The remaining notes are on the crystal's structure and ground state.", "In our tests on oxides, the gap in r²SCAN with a U missed measured ones by 0.5 eV on average, and was about as often too wide as too narrow.", "r²SCAN+U can choose the wrong magnetic order, or give one to a crystal that really has none."], "caution": "Some of these results are doubtful; see the notes after them.", "values": {"electron_mass_mₑ": 1.2, "electron_masses_by_direction_mₑ": {"at 6° from the normal to the bc plane": 0.88, "along b": 1.2, "at 6° from c": 2.0}, "electron_density_of_states_mass_mₑ": 1.2, "effective_density_of_conduction_states_at_300_K_per_cm3": 3.3e+19, "distance_to_the_next_conduction_band_of_its_spin_eV": 0.46, "hole_mass_mₑ": 7.9, "hole_masses_by_direction_mₑ": {"along a": 3.6, "normal to the ab plane": 18, "along b": 21}, "hole_density_of_states_mass_mₑ": 11, "effective_density_of_valence_states_at_300_K_per_cm3": 8.5e+20, "distance_to_the_next_valence_band_of_its_spin_eV": 0.05}, "structure": {"cell": {"a": 4.981, "b": 8.62, "c": 5.02, "beta": 109.59}, "sites": [["Li", "2a", 0, 0, 0], ["Li", "2a", 0, 0.3242, 0], ["Li", "2a", 0, 0.6531, 0], ["Li", "2b", 0, 0.1606, 0.5], ["Cr", "2b", 0, 0.8272, 0.5], ["As", "2b", 0, 0.4931, 0.5], ["O", "4c", 0.2168, 0.6502, 0.7254], ["O", "4c", 0.2311, 0.4868, 0.2803], ["O", "4c", 0.2388, 0.3447, 0.7242]], "relaxed_in": "r²SCAN+U (U = 1 eV on Cr)", "starting_structure": "a calculated one from the Open Quantum Materials Database"}, "ground_state": {"method": "r²SCAN+U", "program": "dft", "energy_above_hull_meV_per_atom": 59, "magnetic_order": "antiferromagnetic"}, "notes_on_the_results": {"notes": ["The magnetic cell is twice as large as the crystal's primitive cell. That folds the bands, so the next band can be the same one, brought from another wavevector."], "on_the_method": {"known_error": "We have no test on magnets or on bands as narrow as its holes', whose masses depend strongly on the functional and the U, and whose real carriers often hop as small polarons."}}, "run_times": {"this_property": ["r²SCAN+U single point with band energies, 5 runs (24 atoms, 256 k-points, spin-polarised): from 39 s (bands at 70 k-points) to 1.8 min (bands at 320 k-points) on 16 vCPUs (Intel Xeon), summing to 6.0 min.", "BoltzTraP2, band interpolation and Boltzmann transport (24 atoms, 10 bands, 425 irreducible k-points): 9 s on 4 vCPUs (Intel Xeon).", "Together these used 97 vCPU-minutes."]}}